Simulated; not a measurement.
{"material": "amorphous Ge₂₈Se₃₇S₃₅", "nominal_atomic_percent": {"Ge": 28.0, "S": 35.0, "Se": 37.0}, "how_its_cells_were_made": "A learned potential (a NEP) cooled 6 melts of about 100 atoms (starting temperature 1200 K) at 0.7 K/ps, under 0.3 GPa, and another, PET-MAD, annealed them. VASP, in r²SCAN+rVV10 without spin, then relaxed each glass's atoms and volume at 0 K. The melts were cooled under a load, which was chosen to bring six trial glasses near their measured densities. So fast a quench leaves more disorder than a real glass has, and the composition may really crystallise or unmix.", "cell": "Number 4 of 6. One cell's values scatter about the glass's.", "atoms_in_the_cell": {"Ge": 28, "S": 35, "Se": 37}, "structure": {"method": "A learned potential's quench, last relaxed in r²SCAN+rVV10 by our DFT code.", "cubic_cell_side_angstrom": 14.431, "positions_angstrom": {"Ge": [[13.62, 10.06, 2.63], [9.41, 4.24, 3.61], [2.72, 0.19, 5.41], [3.75, 5.81, 9.92], [9.44, 13.27, 10.64], [2.71, 8.49, 12.0], [1.6, 1.59, 8.33], [12.15, 6.04, 7.78], [10.23, 13.2, 7.35], [1.47, 13.26, 13.3], [14.19, 10.32, 11.75], [3.83, 1.88, 13.81], [12.87, 2.8, 8.45], [11.32, 12.48, 1.51], [5.34, 12.14, 5.41], [1.98, 4.22, 1.18], [9.53, 3.79, 7.07], [11.5, 11.77, 4.99], [6.86, 13.03, 8.47], [6.8, 9.8, 3.5], [1.58, 0.89, 1.9], [7.2, 0.61, 14.28], [0.87, 7.02, 2.63], [4.53, 12.7, 12.87], [9.76, 1.43, 1.38], [5.97, 7.53, 12.06], [7.73, 6.63, 3.49], [12.78, 8.56, 9.19]], "S": [[2.95, 11.92, 14.28], [7.04, 7.29, 1.48], [2.53, 3.63, 13.51], [0.81, 6.04, 0.63], [13.26, 6.97, 3.56], [7.37, 3.35, 7.4], [12.33, 8.28, 2.27], [0.37, 0.3, 0.1], [12.63, 6.46, 9.93], [9.94, 5.95, 7.36], [13.36, 4.39, 6.95], [6.66, 5.53, 12.78], [0.01, 12.6, 11.78], [5.06, 6.14, 6.69], [7.06, 8.14, 4.98], [6.08, 0.07, 9.98], [11.22, 13.6, 9.31], [9.95, 6.39, 3.61], [10.35, 11.29, 3.12], [10.29, 2.92, 5.13], [7.18, 4.49, 3.8], [4.97, 11.22, 11.24], [4.37, 8.22, 13.46], [13.58, 3.03, 10.5], [7.34, 11.7, 4.51], [13.32, 11.57, 1.0], [11.17, 9.79, 10.16], [5.31, 11.7, 7.61], [5.28, 7.5, 9.96], [7.78, 8.9, 12.02], [10.22, 3.59, 1.65], [0.69, 2.86, 2.38], [1.98, 6.6, 11.08], [6.56, 12.92, 13.73], [0.21, 9.77, 9.63]], "Se": [[3.18, 0.18, 12.07], [2.7, 2.37, 6.34], [1.51, 3.16, 10.15], [3.8, 4.98, 2.5], [11.5, 14.06, 5.55], [8.15, 14.24, 6.91], [6.67, 5.42, 7.96], [4.61, 10.05, 2.66], [1.15, 13.9, 3.71], [3.06, 10.41, 10.54], [8.17, 11.51, 9.73], [8.07, 0.84, 10.52], [1.42, 9.32, 2.43], [4.32, 3.62, 10.41], [13.69, 10.93, 4.81], [12.04, 9.34, 12.13], [8.08, 9.25, 1.57], [2.76, 13.98, 8.87], [5.01, 14.4, 4.81], [10.54, 2.44, 8.71], [10.31, 10.88, 6.83], [1.98, 12.93, 6.93], [12.76, 8.15, 6.87], [13.91, 0.87, 7.58], [0.9, 9.12, 13.4], [3.92, 0.94, 1.52], [2.34, 5.86, 4.1], [11.75, 0.31, 2.04], [6.01, 2.33, 13.17], [8.62, 5.59, 11.76], [9.71, 11.96, 14.28], [3.06, 5.7, 7.63], [3.68, 10.59, 4.75], [9.33, 1.25, 13.49], [7.67, 0.63, 2.19], [9.32, 7.53, 12.85], [10.93, 12.64, 12.38]]}}, "density": {"method": "The volume that VASP's r²SCAN+rVV10 gave after the learned potential's quench.", "known_error": "It was about 4% under the measured density in 32 chalcogenide glasses and films.", "g_per_cm3": 3.36}, "thermal_conductivity": {"method": "Calculated by the harmonic theory of Allen and Feldman, in r²SCAN+rVV10 without spin, by our plane-wave PAW DFT code. That relaxed the cell's atoms again at its volume, to 0.003 eV/Å, and found its force constants by perturbation theory, at 300 eV and Γ. They were interpolated to 4×4×4 wavevectors, with the long-ranged forces of the Born charges. A mode's diffusivity sums its couplings to the others by the heat flux, and we gave that sum's delta function a Gaussian's standard deviation of 0.51 meV, which is four spacings of the lower half of the modes. The modes have Bose–Einstein statistics, and the structure is frozen at every temperature. Anharmonicity, the long free paths of sound waves, any electrons' heat and a film's interfaces are left out.", "known_error": "It usually reads low, and it failed its check on changes. For about 35 chalcogenide glasses and films at room temperature, it gave a median of about 0.75 of the measured value, and 0.6 to 1.15 for eight in ten. Most bulk selenides read about 0.7, as did Ge₂Sb₂Te₅, the best-measured film, while one laboratory's films and two Te-rich glasses mostly read high. It followed the changes among bulk Ge–Ga–Se glasses, but among like tellurides it did worse than assuming none. Other temperatures are unchecked, and many such glasses soften or crystallise below 600 K.", "at_300_k_w_per_m_k": 0.164, "along_x_y_and_z_at_300_k_w_per_m_k": [0.149, 0.195, 0.149], "by_temperature_w_per_m_k": {"100 K": 0.141, "150 K": 0.153, "200 K": 0.159, "250 K": 0.162, "300 K": 0.164, "400 K": 0.166, "500 K": 0.167, "600 K": 0.168}}, "dielectric_response": {"method": "Perturbation theory in r²SCAN+rVV10 by our DFT code, on one shifted k-point, with the ions' part from the harmonic modes at Γ. One soft mode can dominate that part in a cell.", "known_error": "These weren't checked against measurements, and defect levels in a quenched cell's gap can inflate them. In 99 chalcogenide cells the electronic constant was a median 6% above that of a method in VASP, and the static one 9%.", "electronic_dielectric_constant": 5.23, "static_dielectric_constant": 7.62, "mean_born_charges_e": {"Ge": 2.48, "S": -1.23, "Se": -0.72}}, "run_times": ["r²SCAN+rVV10 relaxation, perturbation theory with a field and Allen–Feldman sums in our DFT code (100 atoms): 902 s on 16 vCPUs (AMD EPYC)."]}